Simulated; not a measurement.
{"series": "The resistance of grain boundaries in NiSi2 (fluorite): symmetric tilt about [001]", "what_changes": "the tilt angle, which is 0° on (100). A member keeps its usual name, which may be another description of the same boundary.", "about": "These values are gathered from the members' own records, and the series may have further members that aren't given here. A pair of members is compared in the methods that have both. The methods disagree on it if two put it in opposite orders, each by more than any stated margin, and it's otherwise too close to tell if one is within that margin. Signs are counted likewise. A percentage is null where the mean size is within the margin. Agreement between methods doesn't show that they're right.", "quantities": [{"quantity": "the specific resistance at 300 K, in fΩ m²", "methods_and_checks": ["Landauer transmission from plane-wave DFT, in r²SCAN, PBEsol and LAK (the meta-GGA of Lebeda, Aschebrock and Kümmel), across one flat, ordered boundary that r²SCAN relaxed from potentials' proposals. The resistance leaves out the perfect crystals' ballistic one. We found no usable measurement of the resistance of a boundary or fault in such a compound. On elemental metals' clean boundaries this method missed its lab check, as in earlier studies, since real polycrystals resisted up to several times as much."], "members": [{"member": "Σ13 (510)[001] symmetric tilt boundary, at 22.6°", "note": "Few or none of the search's random starts led straight to this form, so a lower one may well exist. In the transmission's longer slab r²SCAN leaves a force of 0.11 eV/Å on a relaxed atom.", "r²SCAN": 3.75, "PBEsol": 3.05, "LAK": 4.15}, {"member": "Σ17 (410)[001] symmetric tilt boundary, at 28.1°", "note": "Few or none of the search's random starts led straight to this form, so a lower one may well exist. In the transmission's longer slab r²SCAN leaves a force of 0.10 eV/Å on a relaxed atom.", "r²SCAN": 3.56, "PBEsol": 3.02, "LAK": 3.82}, {"member": "Σ5 (310)[001] symmetric tilt boundary, at 36.9°", "note": "In the transmission's longer slab r²SCAN leaves a force of 0.13 eV/Å on a relaxed atom.", "r²SCAN": 4.04, "PBEsol": 3.51, "LAK": 4.4}, {"member": "Σ29 (520)[001] symmetric tilt boundary, at 43.6°", "note": "Few or none of the search's random starts led straight to this form, so a lower one may well exist. In the transmission's longer slab r²SCAN leaves a force of 0.15 eV/Å on a relaxed atom.", "r²SCAN": 4.13, "PBEsol": 3.49, "LAK": 4.55}, {"member": "Σ5 (210)[001] symmetric tilt boundary, at 53.1°", "note": "Few or none of the search's random starts led straight to this form, so a lower one may well exist.", "r²SCAN": 4.18, "PBEsol": 3.41, "LAK": 4.74}, {"member": "Σ13 (320)[001] symmetric tilt boundary, at 67.4°", "r²SCAN": 3.63, "PBEsol": 3.14, "LAK": 3.92}, {"member": "Σ25 (430)[001] symmetric tilt boundary, at 73.7°", "note": "An atom moved by 0.5 Å in the last relaxation, so this form differs from the bicrystal's. In the transmission's longer slab r²SCAN leaves a force of 0.13 eV/Å on a relaxed atom.", "r²SCAN": 2.81, "PBEsol": 2.4, "LAK": 3.08}], "agreement": {"margin": 0.02, "all methods": {"on_each_member's_sign": {"agree": 7, "disagree": 0}, "on_each_pair's_order": {"agree": 17, "disagree": 3, "too_close_to_tell": 1}}, "PBEsol against r²SCAN": {"on_each_member's_sign": {"agree": 7, "disagree": 0}, "on_each_pair's_order": {"agree": 17, "disagree": 3, "too_close_to_tell": 1}, "mean_difference": -0.583, "mean_absolute_difference_as_percent_of_the_mean_size": 15.6, "mean_absolute_difference_in_changes_between_members_as_percent_of_their_mean_size": 28.4}, "LAK against r²SCAN": {"on_each_member's_sign": {"agree": 7, "disagree": 0}, "on_each_pair's_order": {"agree": 21, "disagree": 0}, "mean_difference": 0.366, "mean_absolute_difference_as_percent_of_the_mean_size": 9.8, "mean_absolute_difference_in_changes_between_members_as_percent_of_their_mean_size": 23.1}}}]}